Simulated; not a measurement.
{"formula": "Sc4Cu3In", "space_group": "R-3m", "property": "plasma frequency and Fermi velocity", "method": {"name": "r²SCAN", "program": "The DFT code and BoltzTraP2 26.3.1", "known_error": "In our tests on 28 metals, its plasma frequencies missed the measured ones by 13% in the median and were mostly too high, most of all in the magnets Fe and FeSn, at 1.7 and 2.6 times the measured."}, "notes": ["BoltzTraP2 interpolated the bands from 1030 irreducible k-points. The sums over the Fermi surface are at 300 K, without spin–orbit coupling. The plasma frequency is Drude's, unscreened. All electrons are taken to have one mean free path λ, which isn't calculated. Correlations that make electrons heavier are left out."], "structure": {"cell": {"a": 4.703, "c": 22.98}, "sites": [["Sc", "6c", 0, 0, 0.1168], ["Sc", "6c", 0, 0, 0.3684], ["Cu", "3a", 0, 0, 0], ["Cu", "6c", 0, 0, 0.2459], ["In", "3b", 0, 0, 0.5]], "relaxed_in": "r²SCAN", "starting_structure": "a calculated one from the Alexandria database"}, "values": {"plasma_frequency_eV": 4.47, "rms_fermi_velocity_1e5_m_per_s": 4.44, "resistivity_times_mean_free_path_1e-16_ohm_m2": 11.3, "lowest_plasma_frequency_eV": 4.44, "highest_plasma_frequency_eV": 4.49, "resistivity_times_mean_free_path_along_best_axis_1e-16_ohm_m2": 11.2, "resistivity_times_mean_free_path_along_worst_axis_1e-16_ohm_m2": 11.8}, "ground_state": {"method": "r²SCAN", "program": "dft", "energy_above_hull_meV_per_atom": 38, "magnetic_order": "none"}, "notes_on_the_results": {"notes": ["The plasma frequency is 4.49 eV in the ab plane and 4.44 along c, with a root mean square of 4.47. On their own k-mesh, these sums have 0.71 states per eV and atom at the Fermi level.", "The resistivity times λ is 11.2 × 10⁻¹⁶ Ω m² in the ab plane and 11.8 along c, with a harmonic mean of 11.3."]}, "run_times": {"this_property": ["r²SCAN single point with band energies, 2 runs (8 atoms, 338 k-points): 19 s (bands at 58 k-points) and 27 s (bands at 144 k-points) on 4 vCPUs (Intel Xeon).", "r²SCAN single point with band energies, 5 runs (8 atoms, 338 k-points): from 9 s to 23 s (both of those: bands at 320 k-points) on 16 vCPUs, summing to 80 s.", "BoltzTraP2, band interpolation and Boltzmann transport, 4 runs (8 atoms, 6 bands): from 7 s (144 irreducible k-points) to 10 s (1,030 irreducible k-points) on 4 vCPUs (Intel Xeon), summing to 33 s.", "Together these used 27 vCPU-minutes."]}}